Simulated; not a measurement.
{"formula": "YMgRh4Ga2", "space_group": "P4/mmm", "property": "optical response and colour of a metal", "method": {"name": "r²SCAN", "program": "dft", "known_error": "In our tests on 21 metals, its reflectance near 633 nm missed the measured one by 4 percentage points in the median, but by 19 to 28 in copper, TiN and AuAl₂, and in an earlier test by 38 in VN."}, "notes": ["The spectrum is that of independent particles, without local fields or spin–orbit coupling. The free electrons' damping isn't calculated, but taken as 0.1 eV. The transitions between bands are smeared by 0.1 eV, and their lifetimes, which would smooth peaks and dips, are left out.", "A reflectance is a flat surface's at normal incidence, and the colour is that of its mirror reflection in daylight. They and ε are means over polarisations. The film is free-standing and has that mean ε, and the sunlight is AM1.5G. The sphere is far smaller than the wavelength, and a value for a range is a mean over photon energy. The dip is the lowest clear local minimum from 390 to 750 nm, and its place is only rough.", "The lowest plasmon is taken as the first energy at which ε₁ rises through zero with an ε₂ under 2, or under 5 if that zero is sharp. The strongest peak of energy loss can lie far higher. Over 8 eV ε₁ often grazes zero, so the plasmon can be many eV wide, and another zero could have counted. Its energy hasn't been tested against measurement."], "values": {"unscreened_plasma_energy_of_free_electrons_eV": 3.86, "polarisation_of_plasmon_and_onset": "none, as they are those of the mean ε", "lowest_plasmon_eV": 14.82, "interband_onset_eV": null, "reflectance_percent": {"450 nm": 45, "550 nm": 52, "633 nm": 54, "650 nm": 52}, "permittivity_at_633_nm": {"ε1": 3.6, "ε2": 23}, "dip_in_reflectance": {"wavelength_nm": 470, "reflectance_percent": 43}, "interband_ε2": {"0.5 eV": 28, "0.75 eV": 30, "1 eV": 26, "1.25 eV": 25, "1.5 eV": 24, "2 eV": 23, "3 eV": 16, "5 eV": 7.7}, "colour_CIELAB": {"L*": 77, "a*": 2, "b*": 7, "C*": 8}, "sunlight_absorbed_by_an_opaque_piece_percent": 47, "daylight_through_a_10_nm_film_percent": 25, "width_of_hyperbolic_range_eV": 0.0, "absorption_of_a_small_sphere_in_water_um2_per_um3": {"400 to 700 nm": 14, "700 to 1350 nm": 5.4}, "mean_interband_ε2_from_800_to_2500_nm": 27}, "structure": {"cell": {"a": 4.399, "c": 6.272}, "sites": [["Y", "1a", 0, 0, 0], ["Mg", "1d", 0.5, 0.5, 0.5], ["Rh", "4i", 0, 0.5, 0.2653], ["Ga", "1b", 0, 0, 0.5], ["Ga", "1c", 0.5, 0.5, 0]], "relaxed_in": "r²SCAN", "starting_structure": "a calculated one from the Open Quantum Materials Database"}, "ground_state": {"method": "r²SCAN", "program": "dft", "energy_above_hull_meV_per_atom": 34, "magnetic_order": "none"}, "notes_on_the_results": {"notes": ["The free electrons' plasma energy is 3.86 eV (3.8 across c and 3.9 along c). The mean ε₁ first rises through zero at 0.82 eV, but with an ε₂ of 32 that is too damped to count as a plasmon. The lowest zero that is sharp, or has little loss, is the plasmon at 14.82 eV.", "The mean ε₂ of the transitions between bands is already over 1 at 0.3 eV, the lowest energy that is looked at, so no onset is given. A clear window, in which it stays under 1 just above the plasmon, is looked for only where the plasmon lies under 5 eV.", "At 633 nm, depending on the polarisation, it reflects 56% across c and 50% along c, a contrast of 6 points.", "The absorption of a small sphere of it in water has no strong, clear peak between 0.5 and 5 eV, but rises to 61 μm² per μm³ by 5 eV. The sphere's plasmon needs ε₁ near −3.5 and a small ε₂.", "From 3.40 eV to 3.86 eV, ε₁ is negative for one polarisation and positive for another, and that is the widest of several such stretches. But to count as hyperbolic it has to be larger in size than ε₂ in both, and no such range is 0.05 eV wide. Within that stretch it comes nearest at 3.60 eV, where ε is 0.46 + 11i across c and −1.2 + 11i along c."]}, "run_times": {"this_property": ["r²SCAN single point with independent-particle optics (8 atoms, 490 k-points, 245-point k-mesh for the optics, 122 bands, k·p interpolation between the k-points): 33 s on 4 vCPUs (AMD EPYC)."]}}